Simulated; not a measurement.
{"formula": "Mo3PtGaN", "space_group": "P2_13", "property": "optical response and colour of a metal", "method": {"name": "r²SCAN", "program": "dft", "known_error": "In our tests on 21 metals, its reflectance near 633 nm missed the measured one by 4 percentage points in the median, but by 19 to 28 in copper, TiN and AuAl₂, and in an earlier test by 38 in VN."}, "notes": ["The spectrum is that of independent particles, without local fields or spin–orbit coupling. The free electrons' damping isn't calculated, but taken as 0.1 eV. The transitions between bands are smeared by 0.1 eV, and their lifetimes, which would smooth peaks and dips, are left out.", "A reflectance is a flat surface's at normal incidence, and the colour is that of its mirror reflection in daylight. They and ε are means over polarisations. The film is free-standing and has that mean ε, and the sunlight is AM1.5G. The sphere is far smaller than the wavelength, and a value for a range is a mean over photon energy.", "The lowest plasmon is taken as the first energy at which ε₁ rises through zero with an ε₂ under 2, or under 5 if that zero is sharp. The strongest peak of energy loss can lie far higher. Over 8 eV ε₁ often grazes zero, so the plasmon can be many eV wide, and another zero could have counted. Its energy hasn't been tested against measurement."], "values": {"unscreened_plasma_energy_of_free_electrons_eV": 1.1, "lowest_plasmon_eV": 23.42, "interband_onset_eV": null, "reflectance_percent": {"450 nm": 55, "550 nm": 59, "633 nm": 60, "650 nm": 59}, "permittivity_at_633_nm": {"ε1": 3.8, "ε2": 33}, "interband_ε2": {"0.5 eV": 110, "0.75 eV": 78, "1 eV": 46, "1.25 eV": 36, "1.5 eV": 32, "2 eV": 32, "3 eV": 19, "5 eV": 13}, "colour_CIELAB": {"L*": 81, "a*": 0, "b*": 4, "C*": 4}, "sunlight_absorbed_by_an_opaque_piece_percent": 39, "daylight_through_a_10_nm_film_percent": 16, "absorption_of_a_small_sphere_in_water_um2_per_um3": {"400 to 700 nm": 11, "700 to 1350 nm": 3.8}, "mean_interband_ε2_from_800_to_2500_nm": 56}, "structure": {"cell": {"a": 6.834}, "sites": [["Mo", "12b", 0.0328, 0.1201, 0.8], ["Pt", "4a", 0.5687, 0.5687, 0.5687], ["Ga", "4a", 0.1808, 0.1808, 0.1808], ["N", "4a", 0.8675, 0.8675, 0.8675]], "relaxed_in": "r²SCAN", "starting_structure": "a guess, made by putting other elements into another crystal's structure, and relaxing or resizing it with learned potentials"}, "ground_state": {"method": "r²SCAN", "program": "dft", "energy_above_hull_meV_per_atom": 0, "magnetic_order": "none"}, "notes_on_the_results": {"notes": ["The mean ε₁ first rises through zero at 1.12 eV, but with an ε₂ of 40 that is too damped to count as a plasmon. The lowest zero that is sharp, or has little loss, is the plasmon at 23.42 eV.", "The mean ε₂ of the transitions between bands is already over 1 at 0.3 eV, the lowest energy that is looked at, so no onset is given. A clear window, in which it stays under 1 just above the plasmon, is looked for only where the plasmon lies under 5 eV.", "The absorption of a small sphere of it in water has no strong, clear peak between 0.5 and 5 eV, but rises to 39 μm² per μm³ by 5 eV. The sphere's plasmon needs ε₁ near −3.5 and a small ε₂."]}, "run_times": {"this_property": ["r²SCAN single point with independent-particle optics (24 atoms, 250 k-points, 336 bands, k·p interpolation between the k-points): 7.4 min on 4 vCPUs (Intel Xeon)."]}}